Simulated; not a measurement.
{"formula": "Cs2UTe3O12", "space_group": "R-3m", "property": "electric field gradients and quadrupole couplings", "method": {"name": "r²SCAN", "program": "dft", "known_error": "In our tests on 74 crystals, none a known magnet or with a U, 83 quadrupole couplings lay typically 10% from the measured ones, but small ones can be far off, and in four salts with nearly degenerate d orbitals Fe's Mössbauer splittings were mostly 1.6 to 3 times too large."}, "notes": ["The gradients are for atoms at rest. Vzz is the tensor's principal value of largest size. A coupling is the size of eQVzz/h, for the isotope's tabulated quadrupole moment Q (Stone, IAEA, INDC(NDS)-0833, 2021). A site's number counts its element's sites in the structure's order.", "Spin–orbit coupling is left out, which can move the gradients at and beside U and Te. In our tests it moved some heavy elements' by next to nothing, and Bi's in Bi₂Se₃ by over half.", "The gradients are those of the magnetic state, whose order, uneven filling of the orbitals or slight distortion can give a site a gradient or an asymmetry that the structure's symmetry forbids. Where it makes a site's atoms differ, the largest is given. An NQR line leaves out the hyperfine field of that order, which would split it.", "The remaining notes are on the crystal's structure and ground state.", "A partly filled 5f shell has several states in r²SCAN, and a calculation can end in one that is up to 0.1 eV per atom above the lowest, with another gap and another ranking of the magnetic orders.", "The ground state's moments on uranium are the spins alone, without the orbital moments that spin–orbit coupling brings. The real moments on uranium, and their order, may be quite different, or they may vanish.", "r²SCAN can give a metal moments that are too large, or that the real one lacks, and can choose the wrong order."], "caution": "Some of these results are doubtful; see the notes after them.", "structure": {"cell": {"a": 7.365, "c": 18.998}, "sites": [["Cs", "6c", 0, 0, 0.38], ["U", "3a", 0, 0, 0], ["Te", "9d", 0.5, 0, 0.5], ["O", "18h", 0.1295, 0.8705, 0.1842], ["O", "18h", 0.1357, 0.8643, 0.9331]], "relaxed_in": "r²SCAN", "starting_structure": "a calculated one from the Alexandria database"}, "values": {"sites": {"Cs": {"Vzz_1e21_V_per_m2": -1.85, "asymmetry": 0.0, "isotope": "133Cs", "quadrupole_coupling_size_MHz": 0.154, "highest_NQR_line_MHz": 0.033}, "U": {"Vzz_1e21_V_per_m2": null}, "Te": {"Vzz_1e21_V_per_m2": -10.6, "asymmetry": 0.59}, "O1": {"Vzz_1e21_V_per_m2": 15.7, "asymmetry": 0.4, "Vzz_axis": "at right angles to c", "isotope": "17O", "quadrupole_coupling_size_MHz": 9.73, "highest_NQR_line_MHz": 2.83}, "O2": {"Vzz_1e21_V_per_m2": 11.1, "asymmetry": 0.05, "Vzz_axis": "towards a neighbouring Te", "isotope": "17O", "quadrupole_coupling_size_MHz": 6.87, "highest_NQR_line_MHz": 2.06}}}, "ground_state": {"method": "r²SCAN", "program": "dft", "energy_above_hull_meV_per_atom": 9, "magnetic_order": "ferromagnetic", "kind_of_order_is_decided_in_this_method": false}, "notes_on_the_results": {"notes": ["In 10²¹ V/m², Vzz comes out as −34.4 (asymmetry 0.00) at U. That isn't given as a value, since the f shell may be partly filled, and this calculation can't be relied on for which of its orbitals are filled.", "By Löwdin's projections, O1's p orbital along the axis of Vzz holds 1.42 electrons, and the two across it 1.82 each on average; O2's p orbital along the axis of Vzz holds 1.45 electrons, and the two across it 1.73 each on average. These counts move charge from anions to cations, so they compare only between sites with like neighbours, and to about 0.03 electron. In our tests such counts followed large changes of a gradient, but not always those of about 10%.", "At Cs and Te, a coarser mesh of k-points may change the gradient by up to a quarter, or by 0.04 × 10²¹ V/m² where it is small.", "The remaining notes are on the crystal's structure and ground state.", "The magnetic order is undecided, since the lowest states are too close to rank with confidence.", "The ground state's Fermi level lies about 0.9 eV above a gap of about 1.6 eV, with 2 electrons between them for every 18 atoms. r²SCAN puts the filled 5f levels of uranium too high and the empty ones too low, which can close a gap, and then makes its magnetic order unreliable. Such salts are usually insulators, so the real crystal may well have a gap."]}, "run_times": {"this_property": ["r²SCAN single point with electric field gradients, 2 runs (18 atoms, spin-polarised): 40 s (7×7×7 k-mesh) and 77 s (9×9×9 k-mesh) on 16 vCPUs (Intel Xeon).", "r²SCAN single point (18 atoms, 432 k-points, spin-polarised): 19 s on 16 vCPUs (AMD EPYC).", "Together these used 36 vCPU-minutes."]}}